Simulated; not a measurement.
{"material": "amorphous Ga₂₈Ge₂₈Se₄₄", "nominal_atomic_percent": {"Ga": 28.0, "Ge": 28.0, "Se": 44.0}, "how_its_cells_were_made": "A learned potential (a NEP) cooled 6 melts of about 100 atoms (starting temperature 1200 K) at 0.7 K/ps, under 0.3 GPa, and another, PET-MAD, annealed them. VASP, in r²SCAN+rVV10 without spin, then relaxed each glass's atoms and volume at 0 K. The melts were cooled under a load, which was chosen to bring six trial glasses near their measured densities. So fast a quench leaves more disorder than a real glass has, and the composition may really crystallise or unmix.", "cell": "Number 2 of 6. One cell's values scatter about the glass's.", "atoms_in_the_cell": {"Ga": 28, "Ge": 28, "Se": 44}, "structure": {"method": "A learned potential's quench, last relaxed in r²SCAN+rVV10 by our DFT code.", "cubic_cell_side_angstrom": 13.682, "positions_angstrom": {"Ga": [[6.7, 1.07, 10.82], [4.32, 11.04, 3.24], [5.06, 7.18, 9.07], [4.09, 4.09, 12.99], [3.11, 1.5, 8.92], [11.79, 10.49, 0.24], [7.75, 8.57, 12.02], [0.84, 3.27, 1.29], [6.34, 3.76, 8.12], [11.73, 8.81, 10.75], [0.24, 7.06, 13.58], [4.04, 8.13, 12.96], [11.37, 4.25, 6.84], [8.71, 11.43, 10.01], [7.7, 13.28, 7.03], [3.77, 0.7, 1.27], [8.63, 11.82, 3.12], [6.52, 5.47, 4.48], [3.98, 12.45, 11.77], [3.21, 7.95, 5.51], [6.97, 6.36, 1.14], [0.8, 13.45, 7.05], [7.75, 4.79, 11.26], [11.18, 1.02, 5.01], [1.62, 9.1, 2.28], [11.86, 9.21, 3.98], [13.4, 7.83, 6.78], [8.98, 8.05, 3.72]], "Ge": [[6.02, 12.01, 13.17], [0.19, 3.08, 3.73], [3.52, 4.77, 6.06], [9.6, 11.41, 0.92], [12.75, 1.79, 0.3], [10.68, 12.47, 9.04], [12.49, 11.06, 10.01], [1.03, 4.95, 9.36], [1.15, 12.0, 13.59], [7.08, 9.62, 6.4], [3.26, 5.6, 8.42], [1.99, 4.86, 11.69], [11.4, 3.43, 4.34], [9.52, 13.62, 13.48], [13.4, 1.27, 8.62], [13.59, 3.52, 7.66], [6.51, 11.38, 4.4], [0.62, 0.6, 3.38], [1.1, 10.71, 9.32], [12.77, 12.05, 12.22], [8.88, 1.79, 1.39], [7.61, 10.17, 0.17], [10.12, 2.96, 8.94], [7.91, 12.89, 11.83], [13.06, 6.9, 9.65], [11.57, 0.48, 12.22], [11.31, 0.98, 9.83], [1.58, 3.26, 5.82]], "Se": [[13.66, 4.68, 13.04], [5.48, 8.7, 11.03], [2.9, 13.36, 3.27], [4.31, 3.59, 9.4], [1.07, 6.84, 2.06], [7.93, 6.94, 5.61], [2.35, 11.74, 7.65], [1.24, 8.32, 8.69], [11.78, 8.13, 13.12], [6.3, 3.11, 12.33], [8.45, 6.42, 12.92], [9.68, 10.18, 4.67], [7.07, 8.6, 2.13], [9.25, 8.99, 10.16], [6.02, 13.64, 1.25], [6.95, 11.43, 8.35], [7.25, 5.82, 9.03], [4.64, 6.18, 0.52], [7.78, 1.85, 8.62], [10.1, 13.02, 6.73], [12.85, 9.91, 6.04], [9.24, 0.47, 3.6], [2.56, 0.37, 12.94], [2.79, 1.2, 6.5], [9.89, 3.78, 11.19], [13.15, 13.0, 5.04], [2.4, 10.64, 11.37], [1.22, 6.52, 5.53], [2.0, 7.37, 11.86], [4.16, 6.15, 4.14], [4.78, 13.63, 9.74], [13.22, 10.39, 2.29], [3.36, 3.14, 1.45], [11.46, 6.65, 7.73], [4.69, 8.83, 7.25], [2.45, 9.94, 4.42], [1.27, 1.47, 10.39], [6.04, 13.54, 5.4], [3.56, 9.91, 0.94], [10.99, 3.13, 1.31], [12.99, 13.45, 1.57], [11.08, 7.14, 3.13], [5.72, 3.52, 5.84], [7.39, 4.51, 2.52]]}}, "density": {"method": "The volume that VASP's r²SCAN+rVV10 gave after the learned potential's quench.", "known_error": "It was about 4% under the measured density in 32 chalcogenide glasses and films.", "g_per_cm3": 4.84}, "thermal_conductivity": {"method": "Calculated by the harmonic theory of Allen and Feldman, in r²SCAN+rVV10 without spin, by our plane-wave PAW DFT code. That relaxed the cell's atoms again at its volume, to 0.003 eV/Å, and found its force constants by perturbation theory, at 420 eV and Γ. They were interpolated to 4×4×4 wavevectors, with the long-ranged forces of the Born charges. A mode's diffusivity sums its couplings to the others by the heat flux, and we gave that sum's delta function a Gaussian's standard deviation of 0.5 meV, which is four spacings of the lower half of the modes. The modes have Bose–Einstein statistics, and the structure is frozen at every temperature. Anharmonicity, the long free paths of sound waves, any electrons' heat and a film's interfaces are left out.", "known_error": "It usually reads low, and it failed its check on changes. For about 35 chalcogenide glasses and films at room temperature, it gave a median of about 0.75 of the measured value, and 0.6 to 1.15 for eight in ten. Most bulk selenides read about 0.7, as did Ge₂Sb₂Te₅, the best-measured film, while one laboratory's films and two Te-rich glasses mostly read high. It followed the changes among bulk Ge–Ga–Se glasses, but among like tellurides it did worse than assuming none. Other temperatures are unchecked, and many such glasses soften or crystallise below 600 K.", "at_300_k_w_per_m_k": 0.238, "along_x_y_and_z_at_300_k_w_per_m_k": [0.242, 0.219, 0.253], "by_temperature_w_per_m_k": {"100 K": 0.202, "150 K": 0.222, "200 K": 0.231, "250 K": 0.235, "300 K": 0.238, "400 K": 0.24, "500 K": 0.242, "600 K": 0.242}}, "dielectric_response": {"method": "Perturbation theory in r²SCAN+rVV10 by our DFT code, on one shifted k-point, with the ions' part from the harmonic modes at Γ. One soft mode can dominate that part in a cell.", "known_error": "These weren't checked against measurements, and defect levels in a quenched cell's gap can inflate them. In 99 chalcogenide cells the electronic constant was a median 6% above that of a method in VASP, and the static one 9%. In this cell, the program warned that the k-points may be too few for this response.", "electronic_dielectric_constant": 11.9, "static_dielectric_constant": 24.7, "mean_born_charges_e": {"Ga": 2.4, "Ge": 0.8, "Se": -2.04}}, "run_times": ["r²SCAN+rVV10 relaxation, perturbation theory with a field and Allen–Feldman sums in our DFT code (100 atoms): 3,171 s on 16 vCPUs (AMD EPYC)."]}